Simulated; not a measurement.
{"formula": "Sc2MnIr3Si4", "space_group": "P-4m2", "property": "magnetic ground state among collinear orders", "method": {"name": "r²SCAN", "program": "dft", "known_error": "On metals of V to Ni other than oxides and halides in our tests, it told rightly whether a magnet has a net moment or is an antiferromagnet in 82 of 96, made strong magnets' net moments 14% too large on average, and gave moments to 13 of 22 that have no magnetic order. Its competing phases and elements may have used any of our builds. Put on one zero, their energies agreed within 0.13 meV per atom in nine of ten, but about one magnetic run in fifty ended in another state."}, "notes": ["The moments are spins alone, and a site's is that within a sphere whose radius is about 0.4 of its atom's shortest bond.", "A label such as Ir2 counts that element's sites, in the structure's order.", "The values with spin–orbit coupling rest on a further run, with no atom moved and the spins started along c. All the others leave it out.", "Plain r²SCAN's moments in the antiferromagnetic metals that we tested were about right where the measured ones are large, but 1 to 2 μB too high where those are about 2 μB or less. Plain r²SCAN also gives moments, small or large, to many metals that have no magnetic order."], "caution": "Some of these results are doubtful; see the notes after them.", "values": {"magnetic_order": "antiferromagnetic", "kind_of_order_is_decided_in_this_method": false, "net_moment_μB_per_formula_unit": 0.0, "site_moments_μB": {"Sc": [0.03, -0.03, 0.0], "Mn": [3.17, -3.17], "Ir2": [0.04, -0.04, 0.0], "Si3": [0.03, -0.03, 0.0]}, "with_spin_orbit": {"sizes_of_spin_moments_μB": {"Mn": 3.16}}, "without_it_on_the_same_k_points": {"sizes_of_spin_moments_μB": {"Mn": 3.17}}, "list_of_orders": [{"order": "parallel spins", "energy_meV_per_magnetic_atom": 0}, {"order": "the ground state's order (spins opposed in half of the Mn–Mn pairs at 3.87 Å, all at 5.48 Å and none at 10.43 Å)", "energy_meV_per_magnetic_atom": 2.4}, {"order": "spins opposed in half of the Mn–Mn pairs at 3.87 Å, all at 5.48 Å and all at 10.43 Å", "energy_meV_per_magnetic_atom": 6.4}, {"order": "spins opposed in none of the Mn–Mn pairs at 3.87 Å, none at 5.48 Å and all at 10.43 Å", "energy_meV_per_magnetic_atom": 12.9}, {"order": "spins opposed in all of the Mn–Mn pairs at 3.87 Å, none at 5.48 Å and all at 10.43 Å", "energy_meV_per_magnetic_atom": 99}]}, "structure": {"cell": {"a": 3.886, "c": 10.399}, "sites": [["Sc", "2g", 0, 0.5, 0.2425], ["Mn", "1a", 0, 0, 0], ["Ir", "1b", 0.5, 0.5, 0], ["Ir", "2g", 0, 0.5, 0.6335], ["Si", "1c", 0.5, 0.5, 0.5], ["Si", "1d", 0, 0, 0.5], ["Si", "2g", 0, 0.5, 0.8593]], "relaxed_in": "r²SCAN", "starting_structure": "a calculated one from the Alexandria database"}, "ground_state": {"method": "r²SCAN", "program": "dft", "energy_above_hull_meV_per_atom": 65}, "notes_on_the_results": {"notes": ["By their coarse meshes of k-points, the list's energies can be several meV off.", "The magnetic order is undecided, since the lowest states are too close to rank with confidence. One of them has a net moment of 3.0 μB per formula unit, and the values are for another. Spins are opposed in half of the Mn–Mn pairs at 3.89 Å and in all at 5.50 Å. The spins form alternating (100) layers, 3.9 Å apart.", "This is the lowest state found from eight collinear starts. The list's distances and energies, per Mn, are from rougher runs with fewer k-points, on the structure relaxed from parallel spins. With the two compared states relaxed and with the full k-points, this state lies 1.4 meV per Mn below parallel spins. The list leaves out further states, from +30 up.", "In its magnetic order, a distortion strains the crystal by up to 0.3%, which is averaged out in the structure that is given."]}}